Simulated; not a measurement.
{"formula": "Ba3Cr2MoO9", "space_group": "P6_3/mmc", "property": "shifts of the vibrations at Γ with pressure", "method": {"name": "harmonic modes at Γ, from force constants by displacements in r²SCAN+U, in cells with 2% less and more volume, with the shape and atoms relaxed, in the same magnetic order", "program": "The DFT code, with our own scripts for the modes and their slopes", "known_error": "We haven't tested a magnet's slopes against measurement, but in 14 insulators without moments, half of 62 measured slopes, all under 10 cm⁻¹ per GPa, were met within 0.4."}, "notes": ["A Grüneisen parameter is −d ln ν/d ln V, and a slope is that times the frequency over the bulk modulus, both at zero pressure and 0 K.", "In our tests, two codes' Grüneisen parameters differed by up to 0.15 for lines above 170 cm⁻¹, and mostly by up to 0.4 for those from 90 to 150, and none under 90 was compared. For a line near 90 cm⁻¹ that pressure softens fast, they were −5.9 and −4.4.", "Polar modes are taken at their transverse frequencies.", "The magnetic order lowers the symmetry, and so splits some lines. Their means are given.", "The remaining notes are on the crystal's structure and ground state.", "In our tests on oxides, the gap in r²SCAN with a U missed measured ones by 0.5 eV on average, and was about as often too wide as too narrow.", "r²SCAN+U can choose the wrong magnetic order, or give one to a crystal that really has none."], "caution": "Some of these results are doubtful; see the notes after them.", "structure": {"cell": {"a": 5.702, "c": 13.992}, "sites": [["Ba", "2b", 0, 0, 0.25], ["Ba", "4f", "1/3", "2/3", 0.1007], ["Cr", "4f", "1/3", "2/3", 0.6597], ["Mo", "2a", 0, 0, 0], ["O", "6h", 0.5162, 0.0324, 0.25], ["O", "12k", 0.1608, 0.3216, 0.5783]], "relaxed_in": "r²SCAN+U (U = 1 eV on Cr and 2.7 eV on Mo)", "starting_structure": "a calculated one from the Materials Project"}, "values": {"highest_mode_slope_cm-1_per_GPa": 5.3, "highest_mode_gruneisen_parameter": 0.98, "least_gruneisen_parameter_of_modes_from_50_cm-1": 0.48, "modes": [{"frequency_cm-1": 72, "symmetry": "E2u", "allowed_in": "neither Raman nor infrared", "gruneisen_parameter": 1.9, "slope_cm-1_per_GPa": 1.0, "kinetic_energy_and_motion": "Ba 59%, Mo 19%, O 15%"}, {"frequency_cm-1": 73, "symmetry": "E2g", "allowed_in": "Raman", "gruneisen_parameter": 2.2, "slope_cm-1_per_GPa": 1.2, "kinetic_energy_and_motion": "Ba 83%"}, {"frequency_cm-1": 95, "symmetry": "A2u", "allowed_in": "infrared", "gruneisen_parameter": 2.9, "slope_cm-1_per_GPa": 2.0, "kinetic_energy_and_motion": "Ba 84%"}, {"frequency_cm-1": 96, "symmetry": "B1g", "allowed_in": "neither Raman nor infrared", "gruneisen_parameter": 2.4, "slope_cm-1_per_GPa": 1.6, "kinetic_energy_and_motion": "Ba 99%"}, {"frequency_cm-1": 101, "symmetry": "B2u", "allowed_in": "neither Raman nor infrared", "gruneisen_parameter": 2.6, "slope_cm-1_per_GPa": 1.9, "kinetic_energy_and_motion": "Ba 99%"}, {"frequency_cm-1": 104, "symmetry": "E1g", "allowed_in": "Raman", "gruneisen_parameter": 2.3, "slope_cm-1_per_GPa": 1.7, "kinetic_energy_and_motion": "Ba 81%"}, {"frequency_cm-1": 110, "symmetry": "A1g", "allowed_in": "Raman", "gruneisen_parameter": 2.2, "slope_cm-1_per_GPa": 1.7, "kinetic_energy_and_motion": "Ba 99%"}, {"frequency_cm-1": 114, "symmetry": "E1u", "allowed_in": "infrared", "gruneisen_parameter": 1.9, "slope_cm-1_per_GPa": 1.6, "kinetic_energy_and_motion": "Ba 94%"}, {"frequency_cm-1": 124, "symmetry": "E2g", "allowed_in": "Raman", "gruneisen_parameter": 2.0, "slope_cm-1_per_GPa": 1.8, "kinetic_energy_and_motion": "Ba 99%"}, {"frequency_cm-1": 130, "symmetry": "B1g", "allowed_in": "neither Raman nor infrared", "gruneisen_parameter": 1.7, "slope_cm-1_per_GPa": 1.6, "kinetic_energy_and_motion": "Ba 99%"}, {"frequency_cm-1": 137, "symmetry": "A2u", "allowed_in": "infrared", "gruneisen_parameter": 2.7, "slope_cm-1_per_GPa": 2.6, "kinetic_energy_and_motion": "Ba 58%, O 21%, Cr 18%"}, {"frequency_cm-1": 149, "symmetry": "E2u", "allowed_in": "neither Raman nor infrared", "gruneisen_parameter": 2.5, "slope_cm-1_per_GPa": 2.7, "kinetic_energy_and_motion": "Ba 40%, O 30%, Mo 23%"}, {"frequency_cm-1": 150, "symmetry": "E1u", "allowed_in": "infrared", "gruneisen_parameter": 2.9, "slope_cm-1_per_GPa": 3.1, "kinetic_energy_and_motion": "Ba 49%, O 25%, Mo 16%"}, {"frequency_cm-1": 156, "symmetry": "E1g", "allowed_in": "Raman", "gruneisen_parameter": 1.9, "slope_cm-1_per_GPa": 2.1, "kinetic_energy_and_motion": "O 71%, Ba 18%"}, {"frequency_cm-1": 159, "symmetry": "A2g", "allowed_in": "neither Raman nor infrared", "gruneisen_parameter": 2.1, "slope_cm-1_per_GPa": 2.3, "kinetic_energy_and_motion": "O 100%"}, {"frequency_cm-1": 175, "symmetry": "E2g", "allowed_in": "Raman", "gruneisen_parameter": 1.82, "slope_cm-1_per_GPa": 2.3, "kinetic_energy_and_motion": "O 80%"}, {"frequency_cm-1": 188, "symmetry": "B2u", "allowed_in": "neither Raman nor infrared", "gruneisen_parameter": 1.26, "slope_cm-1_per_GPa": 1.7, "kinetic_energy_and_motion": "Mo 61%, O 32%"}, {"frequency_cm-1": 199, "symmetry": "B1g", "allowed_in": "neither Raman nor infrared", "gruneisen_parameter": 1.93, "slope_cm-1_per_GPa": 2.7, "kinetic_energy_and_motion": "Cr 77%, O 22%"}, {"frequency_cm-1": 202, "symmetry": "B2g", "allowed_in": "neither Raman nor infrared", "gruneisen_parameter": 1.64, "slope_cm-1_per_GPa": 2.4, "kinetic_energy_and_motion": "O 100%"}, {"frequency_cm-1": 207, "symmetry": "E2g", "allowed_in": "Raman", "gruneisen_parameter": 1.91, "slope_cm-1_per_GPa": 2.8, "kinetic_energy_and_motion": "O 56%, Cr 37%"}, {"frequency_cm-1": 211, "symmetry": "B1u", "allowed_in": "neither Raman nor infrared", "gruneisen_parameter": 1.57, "slope_cm-1_per_GPa": 2.4, "kinetic_energy_and_motion": "O 100%"}, {"frequency_cm-1": 226, "symmetry": "E1u", "allowed_in": "infrared", "gruneisen_parameter": 2.09, "slope_cm-1_per_GPa": 3.4, "kinetic_energy_and_motion": "O 58%, Cr 25%, Mo 15%"}, {"frequency_cm-1": 261, "symmetry": "A2g", "allowed_in": "neither Raman nor infrared", "gruneisen_parameter": 1.42, "slope_cm-1_per_GPa": 2.7, "kinetic_energy_and_motion": "O 100%"}, {"frequency_cm-1": 272, "symmetry": "A2u", "allowed_in": "infrared", "gruneisen_parameter": 1.67, "slope_cm-1_per_GPa": 3.2, "kinetic_energy_and_motion": "Mo 38%, Cr 38%, O 21%"}, {"frequency_cm-1": 295, "symmetry": "E2u", "allowed_in": "neither Raman nor infrared", "gruneisen_parameter": 2.07, "slope_cm-1_per_GPa": 4.4, "kinetic_energy_and_motion": "Cr 76%, O 20%"}, {"frequency_cm-1": 298, "symmetry": "E1g", "allowed_in": "Raman", "gruneisen_parameter": 1.36, "slope_cm-1_per_GPa": 2.9, "kinetic_energy_and_motion": "Cr 76%, O 24%"}, {"frequency_cm-1": 300, "symmetry": "A1u", "allowed_in": "neither Raman nor infrared", "gruneisen_parameter": 1.14, "slope_cm-1_per_GPa": 2.5, "kinetic_energy_and_motion": "O 100%"}, {"frequency_cm-1": 306, "symmetry": "E1u", "allowed_in": "infrared", "gruneisen_parameter": 1.06, "slope_cm-1_per_GPa": 2.3, "kinetic_energy_and_motion": "O 88%"}, {"frequency_cm-1": 309, "symmetry": "E2u", "allowed_in": "neither Raman nor infrared", "gruneisen_parameter": 1.03, "slope_cm-1_per_GPa": 2.3, "kinetic_energy_and_motion": "O 92%"}, {"frequency_cm-1": 313, "symmetry": "B1u", "allowed_in": "neither Raman nor infrared", "gruneisen_parameter": 1.17, "slope_cm-1_per_GPa": 2.6, "kinetic_energy_and_motion": "O 100%"}, {"frequency_cm-1": 361, "symmetry": "E2u", "allowed_in": "neither Raman nor infrared", "gruneisen_parameter": 0.81, "slope_cm-1_per_GPa": 2.1, "kinetic_energy_and_motion": "O 57%, Mo 42%"}, {"frequency_cm-1": 365, "symmetry": "A1g", "allowed_in": "Raman", "gruneisen_parameter": 0.63, "slope_cm-1_per_GPa": 1.6, "kinetic_energy_and_motion": "Cr 76%, O 24%"}, {"frequency_cm-1": 369, "symmetry": "E1u", "allowed_in": "infrared", "gruneisen_parameter": 0.97, "slope_cm-1_per_GPa": 2.5, "kinetic_energy_and_motion": "O 59%, Mo 38%"}, {"frequency_cm-1": 370, "symmetry": "A2u", "allowed_in": "infrared", "gruneisen_parameter": 0.97, "slope_cm-1_per_GPa": 2.6, "kinetic_energy_and_motion": "O 56%, Mo 29%"}, {"frequency_cm-1": 384, "symmetry": "B2u", "allowed_in": "neither Raman nor infrared", "gruneisen_parameter": 0.72, "slope_cm-1_per_GPa": 2.0, "kinetic_energy_and_motion": "Cr 79%"}, {"frequency_cm-1": 399, "symmetry": "E1u", "allowed_in": "infrared", "gruneisen_parameter": 0.71, "slope_cm-1_per_GPa": 2.0, "kinetic_energy_and_motion": "O 71%, Cr 24%"}, {"frequency_cm-1": 400, "symmetry": "E2g", "allowed_in": "Raman", "gruneisen_parameter": 0.68, "slope_cm-1_per_GPa": 2.0, "kinetic_energy_and_motion": "O 74%, Cr 26%"}, {"frequency_cm-1": 425, "symmetry": "E1g", "allowed_in": "Raman", "gruneisen_parameter": 1.0, "slope_cm-1_per_GPa": 3.0, "kinetic_energy_and_motion": "O 92%; stretches Cr–O"}, {"frequency_cm-1": 431, "symmetry": "E2g", "allowed_in": "Raman", "gruneisen_parameter": 0.64, "slope_cm-1_per_GPa": 2.0, "kinetic_energy_and_motion": "O 100%"}, {"frequency_cm-1": 433, "symmetry": "B1g", "allowed_in": "neither Raman nor infrared", "gruneisen_parameter": 0.57, "slope_cm-1_per_GPa": 1.8, "kinetic_energy_and_motion": "O 99%"}, {"frequency_cm-1": 435, "symmetry": "E2u", "allowed_in": "neither Raman nor infrared", "gruneisen_parameter": 1.13, "slope_cm-1_per_GPa": 3.5, "kinetic_energy_and_motion": "O 90%; stretches Cr–O"}, {"frequency_cm-1": 437, "symmetry": "E1g", "allowed_in": "Raman", "gruneisen_parameter": 0.85, "slope_cm-1_per_GPa": 2.7, "kinetic_energy_and_motion": "O 99%"}, {"frequency_cm-1": 440, "symmetry": "B2u", "allowed_in": "neither Raman nor infrared", "gruneisen_parameter": 0.48, "slope_cm-1_per_GPa": 1.5, "kinetic_energy_and_motion": "O 83%"}, {"frequency_cm-1": 453, "symmetry": "A1g", "allowed_in": "Raman", "gruneisen_parameter": 0.53, "slope_cm-1_per_GPa": 1.7, "kinetic_energy_and_motion": "O 85%"}, {"frequency_cm-1": 474, "symmetry": "A2u", "allowed_in": "infrared", "gruneisen_parameter": 1.44, "slope_cm-1_per_GPa": 4.9, "kinetic_energy_and_motion": "O 90%; stretches Cr–O"}, {"frequency_cm-1": 513, "symmetry": "E1u", "allowed_in": "infrared", "gruneisen_parameter": 1.51, "slope_cm-1_per_GPa": 5.5, "kinetic_energy_and_motion": "O 88%; stretches Cr–O"}, {"frequency_cm-1": 527, "symmetry": "E2g", "allowed_in": "Raman", "gruneisen_parameter": 1.29, "slope_cm-1_per_GPa": 4.9, "kinetic_energy_and_motion": "O 83%, Cr 17%; stretches Cr–O"}, {"frequency_cm-1": 552, "symmetry": "E2u", "allowed_in": "neither Raman nor infrared", "gruneisen_parameter": 1.88, "slope_cm-1_per_GPa": 7.4, "kinetic_energy_and_motion": "O 96%; stretches Mo–O and Cr–O"}, {"frequency_cm-1": 568, "symmetry": "E1g", "allowed_in": "Raman", "gruneisen_parameter": 2.02, "slope_cm-1_per_GPa": 8.2, "kinetic_energy_and_motion": "O 100%; stretches Mo–O and Cr–O"}, {"frequency_cm-1": 573, "symmetry": "E1u", "allowed_in": "infrared", "gruneisen_parameter": 1.31, "slope_cm-1_per_GPa": 5.4, "kinetic_energy_and_motion": "O 90%; stretches Cr–O and Mo–O"}, {"frequency_cm-1": 578, "symmetry": "E2g", "allowed_in": "Raman", "gruneisen_parameter": 1.64, "slope_cm-1_per_GPa": 6.8, "kinetic_energy_and_motion": "O 97%; stretches Mo–O and Cr–O"}, {"frequency_cm-1": 609, "symmetry": "B1g", "allowed_in": "neither Raman nor infrared", "gruneisen_parameter": 0.68, "slope_cm-1_per_GPa": 3.0, "kinetic_energy_and_motion": "O 77%, Cr 22%; stretches Cr–O"}, {"frequency_cm-1": 628, "symmetry": "B2u", "allowed_in": "neither Raman nor infrared", "gruneisen_parameter": 0.74, "slope_cm-1_per_GPa": 3.3, "kinetic_energy_and_motion": "O 89%; stretches Cr–O"}, {"frequency_cm-1": 630, "symmetry": "A1g", "allowed_in": "Raman", "gruneisen_parameter": 0.7, "slope_cm-1_per_GPa": 3.2, "kinetic_energy_and_motion": "O 92%; stretches Cr–O"}, {"frequency_cm-1": 666, "symmetry": "A2u", "allowed_in": "infrared", "gruneisen_parameter": 1.07, "slope_cm-1_per_GPa": 5.1, "kinetic_energy_and_motion": "O 88%; stretches Mo–O and Cr–O"}, {"frequency_cm-1": 709, "symmetry": "B2u", "allowed_in": "neither Raman nor infrared", "gruneisen_parameter": 1.06, "slope_cm-1_per_GPa": 5.4, "kinetic_energy_and_motion": "O 87%; stretches Mo–O and Cr–O"}, {"frequency_cm-1": 756, "symmetry": "B1g", "allowed_in": "neither Raman nor infrared", "gruneisen_parameter": 0.99, "slope_cm-1_per_GPa": 5.3, "kinetic_energy_and_motion": "O 100%; stretches Mo–O and Cr–O"}, {"frequency_cm-1": 756, "symmetry": "A1g", "allowed_in": "Raman", "gruneisen_parameter": 0.98, "slope_cm-1_per_GPa": 5.3, "kinetic_energy_and_motion": "O 99%; stretches Mo–O and Cr–O"}], "bulk_modulus_GPa": 140, "percent_change_of_axes_for_1_percent_of_volume": {"a": 0.35, "c": 0.31}}, "ground_state": {"method": "r²SCAN+U", "program": "dft", "energy_above_hull_meV_per_atom": 0, "magnetic_order": "antiferromagnetic"}, "notes_on_the_results": {"notes": ["Those differ slightly, which adds to the error of any difference between the runs, and can by itself fail a check.", "A separate calculation of its harmonic spectrum, by frozen waves, found no imaginary mode at its own wavevectors."]}, "run_times": {"this_property": ["r²SCAN+U relaxation in a fixed cell, 6 runs (60 atoms, 48 k-points, spin-polarised): from 30 s (1 step) to 1.8 min (5 steps) on 16 vCPUs (AMD EPYC), summing to 7.2 min.", "r²SCAN+U finite-difference Γ-point phonons with their ground state, 2 runs (60 atoms, 24 k-points, spin-polarised): 21 to 23 min each on 16 vCPUs (AMD EPYC).", "r²SCAN+U finite-difference Γ-point phonons with their ground state (60 atoms, 24 k-points, spin-polarised): 2.3 h on 16 vCPUs (AMD EPYC).", "Together these used 51 vCPU-hours."]}}